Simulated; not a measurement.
{"formula": "WOCl4", "space_group": "I4", "property": "the optical frequencies, with the atoms that move in each", "method": {"name": "lattice dynamics at Γ, starting from the crystal as relaxed in MS2", "program": "VASP 6.6.1", "run_in": "MS2", "as_run": ["VASP calculated the vibrations at Γ from displacements in MS2, for the relaxed crystal."], "in_general": "The harmonic frequencies at the zone centre of the primitive cell are calculated in the ground state's own method and magnetic order, for a metal or an insulator. They leave out the longitudinal shift, anharmonicity and the rest of the zone, so they can't show that a crystal is stable. Against 15 or more crystals' measurements, r²SCAN's and HSE06's highest frequency was typically 2 or 3% off, more if soft. Our DFT code gives the force constants, or VASP the forces on displaced atoms, from which our own scripts take them. The scripts impose the crystal's symmetry and the acoustic sum rule, and find the modes."}, "notes": ["VASP calculated the vibrations at Γ from displacements in MS2, for the relaxed crystal."], "structure": {"cell": {"a": 9.023, "c": 3.92}, "sites": [["W", "2a", 0, 0, 0], ["O", "2a", 0, 0, 0.4419], ["Cl", "8c", 0.062, 0.7562, 0.9243]], "relaxed_in": "MS2", "starting_structure": "a measured one from the Crystallography Open Database"}, "values": {"lowest_optical_vibration_at_Γ_in_cm⁻¹": 45, "highest_vibration_at_Γ_without_the_longitudinal_shift_in_cm⁻¹": 831}, "notes_on_the_results": {"notes": ["Optical vibrations at Γ in cm⁻¹, each with the element that has the largest share of its kinetic energy: 45 (100% Cl), 100 (100% Cl), 122 (×2, 94% Cl), 136 (×2, 85% Cl), 166 (60% Cl), 211 (100% Cl), 328 (100% Cl), 340 (×2, 79% O), 367 (×2, 76% Cl), 396 (99% Cl), 831 (94% O). In a polar crystal these are the transverse frequencies.", "Each element's frequency in cm⁻¹, if one of its atoms moved in every primitive cell, all in step, with the other atoms held, as a root mean square over sites and directions: W 211, O 536 and Cl 226. That leaves out the forces between an atom and its own copies, the nearest 3.9 Å away, so an atom that moved alone could be far faster. The root mean square of all the frequencies at Γ, with the three acoustic ones as zero, is 299 cm⁻¹."]}, "run_times": {"this_calculation": ["VASP, MS2 forces in one displaced cell for Γ phonons, 14 runs (6 atoms, 81 k-points): 47 to 77 s each on 16 vCPUs, summing to 14 min."]}}